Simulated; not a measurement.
{"formula": "SrNi3B", "space_group": "Imma", "property": "optical response and colour of a metal", "method": {"name": "r²SCAN", "program": "our DFT code", "known_error": "In our tests on 21 metals, its reflectance near 633 nm missed the measured one by 4 percentage points in the median, but by 19 to 28 in copper, TiN and AuAl₂, and in an earlier test by 38 in VN."}, "notes": ["The spectrum is that of independent particles, without local fields or spin–orbit coupling. The free electrons' damping isn't calculated, but taken as 0.1 eV. The transitions between bands are smeared by 0.1 eV, and their lifetimes, which would smooth peaks and dips, are left out.", "A reflectance is a flat surface's at normal incidence, and the colour is that of its mirror reflection in daylight. They and ε are means over polarisations. The film is free-standing and has that mean ε, and the sunlight is AM1.5G. The sphere is far smaller than the wavelength, and a value for a range is a mean over photon energy.", "The lowest plasmon is taken as the first energy at which ε₁ rises through zero with an ε₂ under 2, or under 5 if that zero is sharp. The strongest peak of energy loss can lie far higher. Over 8 eV ε₁ often grazes zero, so the plasmon can be many eV wide, and another zero could have counted. Its energy hasn't been tested against measurement."], "structure": {"cell": {"a": 4.99, "b": 7.412, "c": 7.919}, "sites": [["Sr", "4e", 0, 0.25, 0.423], ["Ni", "4a", 0, 0, 0], ["Ni", "8g", 0.25, 0.5831, 0.25], ["B", "4e", 0, 0.25, 0.8702]], "relaxed_in": "r²SCAN", "starting_structure": "a calculated one, made by putting other elements into a structure from the Materials Project or the Crystallography Open Database and relaxing it with the learned potential PET-OMat"}, "values": {"unscreened_plasma_energy_of_free_electrons_eV": 2.93, "least_unscreened_plasma_energy_over_polarisations_eV": 2.65, "polarisation_of_plasmon_and_onset": "along b", "lowest_plasmon_eV": 8.6, "interband_onset_eV": null, "reflectance_percent": {"450 nm": 51, "550 nm": 59, "633 nm": 60, "650 nm": 60}, "permittivity_at_633_nm": {"ε1": -5.7, "ε2": 20}, "interband_ε2": {"0.5 eV": 32, "0.75 eV": 40, "1 eV": 39, "1.25 eV": 29, "1.5 eV": 26, "2 eV": 19, "3 eV": 8.4, "5 eV": 5.3}, "plasmonic_quality_−ε1/ε2_at_633_nm": 0.28, "colour_CIELAB": {"L*": 81, "a*": -1, "b*": 7, "C*": 7}, "sunlight_absorbed_by_an_opaque_piece_percent": 42, "daylight_through_a_10_nm_film_percent": 27, "width_of_hyperbolic_range_eV": 0.0, "absorption_of_a_small_sphere_in_water_um2_per_um3": {"400 to 700 nm": 22, "700 to 1350 nm": 4.8}, "mean_interband_ε2_from_800_to_2500_nm": 34}, "ground_state": {"method": "r²SCAN", "program": "our DFT code", "energy_above_hull_meV_per_atom": 28, "magnetic_order": "none"}, "repeats": [{"of": "a metal's optical spectrum", "report": ["Where the record gives no value, any figure that this repeat has for it isn't a value either.", "Optical spectrum by independent particles, in VASP with r²SCAN, on the structure that r²SCAN relaxed in our DFT code, without local fields or spin–orbit coupling. It takes from our DFT code what the highest bands add to ε₁. The free electrons' damping isn't calculated, but taken as 0.1 eV. VASP smears the transitions by 0.25 eV, against 0.1 in our DFT code, so more of the lowest ones' absorption can show at 0.5 eV.", "The free electrons' plasma energy is 2.89 eV (2.6 along a, 3.3 along b and 2.7 along c). The plasmon is given for light polarised along b, where the crystal conducts best. That polarisation's ε₁ first rises through zero at 0.47 eV, but with an ε₂ of 46 that is too damped to count as a plasmon. The lowest zero that is sharp, or has little loss, is the plasmon at 13.89 eV.", "The transitions between bands give a mean ε₂ of 39 at 0.5 eV, 37 at 1 eV, 19 at 2 eV, 8.4 at 3 eV and 5.2 at 5 eV. For light polarised along b, their ε₂ is already over 1 at 0.3 eV, the lowest energy that is looked at, so no onset is given. A clear window, in which it stays under 1 just above the plasmon, is looked for only where the plasmon lies under 5 eV.", "At 633 nm (1.96 eV) the mean ε is −4.8 + 20i, so that −ε₁/ε₂ is 0.24, and a flat surface reflects 59%, as a mean over polarisations. By axis it reflects 57% along a, 62% along b and 59% along c, a contrast of 5 points.", "It reflects 51% at 450 nm, 58% at 550 nm and 59% at 650 nm. In daylight that is a lightness L* of 81, with a* = −1 (red is positive and green negative) and b* = 6 (yellow is positive and blue negative), for a chroma of 6.", "An opaque piece absorbs 42% of sunlight (AM1.5G), and a free film 10 nm thick, with its ε averaged over directions, would pass 27% of daylight.", "A sphere of it in water, far smaller than the wavelength, has a cross-section for absorption, in μm² for each μm³, of 22 from 400 to 700 nm and 4.9 from 700 to 1350 nm, as means over photon energy. It has no strong, clear peak between 0.5 and 5 eV, but rises to 74 by 5 eV. The sphere's plasmon needs ε₁ near −3.5 and a small ε₂.", "From 800 to 2500 nm the transitions between bands give a mean ε₂ of 34. Within that range their ε₂ is 39 at 0.5 eV, 39 at 0.75 eV, 37 at 1 eV, 30 at 1.25 eV and 26 at 1.5 eV.", "From 5.96 eV to 8 eV, the highest that is looked at, ε₁ is negative for one polarisation and positive for another, and that is the widest of several such stretches. But to count as hyperbolic it has to be larger in size than ε₂ in both, and no such range is 0.05 eV wide. Within that stretch it comes nearest at 7.30 eV, where ε is 0.31 + 2.7i along a, −0.81 + 2.6i along b and 0.89 + 3.0i along c.", "These values are from the mean of the spectra on several k-meshes, whose plasma energies are 2.9, 2.9 and 2.9 eV."]}], "notes_on_the_results": {"notes": ["The free electrons' plasma energy is 2.93 eV (2.7 along a, 3.3 along b and 2.8 along c). The plasmon is given for light polarised along b, where the crystal conducts best. That polarisation's ε₁ first rises through zero at 0.46 eV, but with an ε₂ of 37 that is too damped to count as a plasmon. The lowest zero that is sharp, or has little loss, is the plasmon at 8.60 eV.", "Up to 8 eV, the mean ε₂ of the transitions between bands has a local peak of 43 at 0.9 eV. For light polarised along b, the ε₂ of the transitions between bands is already over 1 at 0.3 eV, the lowest energy that is looked at, so no onset is given. A clear window, in which it stays under 1 just above the plasmon, is looked for only where the plasmon lies under 5 eV.", "At 633 nm, depending on the polarisation, it reflects 57% along a, 63% along b and 60% along c, a contrast of 6 points.", "The absorption of a small sphere of it in water has no strong, clear peak between 0.5 and 5 eV, but rises to 72 μm² per μm³ by 5 eV. The sphere's plasmon needs ε₁ near −3.5 and a small ε₂.", "From 6.11 eV to 8 eV, the highest that is looked at, ε₁ is negative for one polarisation and positive for another, and that is the widest of several such stretches. But to count as hyperbolic it has to be larger in size than ε₂ in both, and no such range is 0.05 eV wide. Within that stretch it comes nearest at 7.33 eV, where ε is 0.39 + 2.6i along a, −0.86 + 2.6i along b and 1.0 + 3.0i along c."]}, "run_times": {"this_property": ["Our DFT code, r²SCAN single point with independent-particle optics (10 atoms, 384 k-points, 96-point k-mesh for the optics, 154 bands, k·p interpolation between the k-points): 2.1 min on 4 vCPUs (AMD EPYC)."]}}